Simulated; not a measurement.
{"formula": "NpNi2Ge2", "space_group": "I4/mmm", "property": "optical response and colour of a metal", "method": {"name": "r²SCAN", "program": "dft", "known_error": "In our tests on 21 metals, its reflectance near 633 nm missed the measured one by 4 percentage points in the median, but by 19 to 28 in copper, TiN and AuAl₂, and in an earlier test by 38 in VN."}, "notes": ["The spectrum is that of independent particles, without local fields or spin–orbit coupling. The free electrons' damping isn't calculated, but taken as 0.1 eV. The transitions between bands are smeared by 0.1 eV, and their lifetimes, which would smooth peaks and dips, are left out.", "A reflectance is a flat surface's at normal incidence, and the colour is that of its mirror reflection in daylight. They and ε are means over polarisations. The film is free-standing and has that mean ε, and the sunlight is AM1.5G. The sphere is far smaller than the wavelength, and a value for a range is a mean over photon energy.", "These are the figures of the magnetic order that is given, and can change much with that order. The plasma energy and colour can be far off if the moments are false. Correlation, which makes the electrons of a narrow f band heavier, is left out, so the real plasma energies are probably lower. r²SCAN misplaces the f levels of Np, so the transitions from or to them are unreliable.", "The lowest plasmon is taken as the first energy at which ε₁ rises through zero with an ε₂ under 2, or under 5 if that zero is sharp. The strongest peak of energy loss can lie far higher. Over 8 eV ε₁ often grazes zero, so the plasmon can be many eV wide, and another zero could have counted. Its energy hasn't been tested against measurement.", "The remaining notes are on the crystal's structure and ground state.", "One compound that might be among its lowest competing phases, NpNi₅Ge₃ (structure by analogy, space group Pnma, with 36 atoms in its primitive cell), went uncalculated, so the energy above the hull may be too low.", "A partly filled 5f shell has several states in r²SCAN, and a calculation can end in one that is up to 0.1 eV per atom above the lowest, with another gap and another ranking of the magnetic orders. In our tests, r²SCAN's volumes for metals with moments on uranium, plutonium or americium ran from 6% too small to 15% too large.", "The ground state's moments on neptunium are the spins alone, without the orbital moments that spin–orbit coupling brings. The real moments on neptunium, and their order, may be quite different, and in many such metals they vanish.", "DFT can miss strong correlation in the 5f bands of neptunium, so the real states at the Fermi level may be quite different.", "r²SCAN can give a metal moments that are too large, or that the real one lacks, and can choose the wrong order."], "caution": "The crystal's structure or ground state is in some doubt; see the notes after the results.", "structure": {"cell": {"a": 4.042, "c": 9.882}, "sites": [["Np", "2a", 0, 0, 0], ["Ni", "4d", 0, 0.5, 0.25], ["Ge", "4e", 0, 0, 0.3711]], "relaxed_in": "r²SCAN", "starting_structure": "a calculated one from the Materials Project"}, "values": {"unscreened_plasma_energy_of_free_electrons_eV": 3.55, "polarisation_of_plasmon_and_onset": "along c", "lowest_plasmon_eV": 16.31, "interband_onset_eV": null, "reflectance_percent": {"450 nm": 39, "550 nm": 42, "633 nm": 46, "650 nm": 47}, "permittivity_at_633_nm": {"ε1": 0.11, "ε2": 12}, "interband_ε2": {"0.5 eV": 74, "0.75 eV": 33, "1 eV": 21, "1.25 eV": 16, "1.5 eV": 14, "2 eV": 12, "3 eV": 9.9, "5 eV": 8.9}, "colour_CIELAB": {"L*": 71, "a*": 1, "b*": 4, "C*": 5}, "sunlight_absorbed_by_an_opaque_piece_percent": 47, "daylight_through_a_10_nm_film_percent": 37, "width_of_hyperbolic_range_eV": null, "absorption_of_a_small_sphere_in_water_um2_per_um3": {"400 to 700 nm": 19, "700 to 1350 nm": 8.2}, "mean_interband_ε2_from_800_to_2500_nm": 27}, "ground_state": {"method": "r²SCAN", "program": "dft", "energy_above_hull_meV_per_atom": 0, "magnetic_order": "antiferromagnetic", "kind_of_order_is_decided_in_this_method": false}, "notes_on_the_results": {"notes": ["The free electrons' plasma energy is 3.55 eV (3.2 across c and 4.1 along c). The plasmon is given for light polarised along c, where the crystal conducts best. That polarisation's ε₁ first rises through zero at 2.05 eV, but with an ε₂ of 10 that is too damped to count as a plasmon. The lowest zero that is sharp, or has little loss, is the plasmon at 16.31 eV.", "Up to 8 eV, the mean ε₂ of the transitions between bands has a local peak of 11 at 6.0 eV. For light polarised along c, the ε₂ of the transitions between bands is already over 1 at 0.3 eV, the lowest energy that is looked at, so no onset is given. A clear window, in which it stays under 1 just above the plasmon, is looked for only where the plasmon lies under 5 eV.", "At 633 nm, by axis, ε is 0.79 + 13i across c and −1.2 + 10i along c.", "The absorption of a small sphere of it in water has no strong, clear peak between 0.5 and 5 eV, but rises to 41 μm² per μm³ by 5 eV. The sphere's plasmon needs ε₁ near −3.5 and a small ε₂.", "From 1.50 eV to 2.11 eV, ε₁ is negative for one polarisation and positive for another, and that is the widest of several such stretches. But to count as hyperbolic it has to be larger in size than ε₂ in both, and no such range is 0.05 eV wide. Within that stretch it comes nearest at 1.72 eV, where ε is 1.5 + 15i across c and −4.2 + 13i along c.", "The order of its spins splits polarisations that the structure makes alike, so its contrast between polarisations and any hyperbolic range may owe something to that order, and aren't given as values.", "The remaining notes are on the crystal's structure and ground state.", "Relaxing the crystal in its magnetic order failed or led to another order, so its structure is not its own minimum.", "Its orders lie further apart than couplings of spins could put them, mostly by their fillings of the 5f orbitals, so the order is in doubt."]}, "run_times": {"this_property": ["r²SCAN single point with independent-particle optics, with its SCF unconverged, 2 runs (10 atoms, 576 k-points, 93 empty bands, spin-polarised): 3.8 to 9.6 min each on 16 vCPUs (AMD EPYC).", "r²SCAN single point with independent-particle optics (10 atoms, 576 k-points, 93 empty bands, spin-polarised): 42 min on 32 vCPUs (Intel Xeon).", "Together these used 26 vCPU-hours."]}}